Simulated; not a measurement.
{"formula": "ZrS2", "space_group": "P6_3mc", "property": "refractive index and optical absorption", "method": {"name": "r²SCAN+rVV10 by independent particles, moved to HSE06's gap, without excitons, local fields, phonons or spin–orbit coupling", "program": "dft", "known_error": "In our tests on 54 crystals with direct gaps over 1.2 eV, it missed the refractive index measured below the gap by 3% on average, while Abbe numbers were about a quarter too high, and absorption near the edge was often only half the measured."}, "notes": ["Local fields would lower the index and the absorption most for light polarised perpendicular to its layers. In our tests on four layered semiconductors, that index less the one within the layers was 0.2 to 0.6 too high, so a large birefringence may be half the real one, and a small one many times too small or of the wrong sign.", "The onsets share the error of HSE06's gap. In our tests on 150 semiconductors to which it gave 1 to 4 eV, HSE06 missed the measured gap by 0.3 eV on average, and was up to about 1 eV too narrow in ionic ones.", "The remaining notes are on the crystal's structure and ground state.", "The gap in r²SCAN+rVV10 is typically 20 to 30% too narrow, by our tests."], "values": {"refractive_index_at_long_wavelengths": 2.81, "electronic_permittivity": 7.89, "refractive_index_at_589_nm": 3.22, "refractive_index_at_589_nm_by_polarisation": {"across c": 3.42, "along c": 2.78}, "birefringence_at_long_wavelengths": 0.42, "birefringence_at_589_nm": 0.641, "abbe_number": null, "onset_of_direct_absorption_at_1_per_μm_eV": 2.54, "onset_above_band_gap_eV": 0.76, "onset_of_direct_absorption_at_10_per_μm_eV": 2.65, "direct_absorption_at_589_nm_per_μm": 0, "efficiency_of_an_ideal_solar_cell_0.5_μm_thick_by_direct_absorption_percent": 8.0}, "measured": ["Measured on ZrS2 (CdI2 type, P-3m1): electronic permittivity 9.23 (in the basal plane, 298 K, infrared reflectance).", "Measured on ZrS2 (P-3m1): electronic permittivity 9.23 (in the basal plane, infrared reflectivity).", "Measured on ZrS2 (P-3m1): refractive index 3.14 (at 589 nm, middle principal value).", "Measured on ZrS2 (P-3m1): refractive index 3.14 (in the basal plane).", "Measured on ZrS2 (P-3m1): refractive index 1.74 (along c)."], "structure": {"cell": {"a": 3.677, "c": 11.854}, "sites": [["Zr", "2b", "1/3", "2/3", 0], ["S", "2a", 0, 0, 0.1216], ["S", "2b", "1/3", "2/3", 0.3785]], "relaxed_in": "r²SCAN+rVV10", "starting_structure": "a calculated one from the Open Quantum Materials Database"}, "ground_state": {"method": "r²SCAN+rVV10", "program": "dft", "energy_above_hull_meV_per_atom": 0, "magnetic_order": "none"}, "notes_on_the_results": {"notes": ["Every transition is moved up by 0.59 eV, which makes the least direct gap 2.42 eV, as in HSE06. The band gap in HSE06 is 1.78 eV, and without phonons nothing is absorbed between the two.", "The transition across r²SCAN+rVV10's least direct gap, at Γ, is weak: its Kane energy 2|p|²/m is 0.21 eV, as a mean over polarisations (0.31 across c and 0.00 along c). That is summed over the 4 transitions within about 0.03 eV of the lowest. The first transition at that point whose mean Kane energy is 1 eV or more lies 0.15 eV higher.", "The polarisations' onsets lie close together: their spread, from where one reaches 1 per μm to where all do, is 0.01 eV.", "Up to 9 eV, the mean ε₂, smoothed, has peaks of 18 at 3.3 eV and 9.7 at 6.2 eV.", "The mean index rises by 0.7332 from 656 to 486 nm, for an Abbe number of 3.0, which doesn't count, since the crystal absorbs at or near those wavelengths.", "Sunlight (AM1.5G) offers 20.1 mA/cm² above the band gap of 1.78 eV, of which a film 500 nm thick on a mirror, with no reflection at its front, absorbs 6.0 by direct transitions. With only the radiative loss of a perfect absorber with that gap, a film's efficiency would be 8.0%. With so indirect a gap a real film also absorbs with a phonon's help, as silicon does, and could be far more efficient.", "The remaining notes are on the crystal's structure and ground state.", "The crystal's relaxation began in space group Cmc2_1 with 6 atoms in the primitive cell, and ended within 0.03 Å of the higher symmetry of space group P6_3mc."]}, "run_times": {"this_property": ["HSE06 single point with band energies (6 atoms, 128 k-points, bands at 3 k-points): 23 s on 16 vCPUs (AMD EPYC).", "r²SCAN+rVV10 single point with independent-particle optics, 2 runs (6 atoms, 128 k-points): 11 s (1 k-point for the optics, 21 empty bands) and 2.2 min (37 empty bands) on 4 vCPUs (AMD EPYC).", "Together these used 16 vCPU-minutes."]}}